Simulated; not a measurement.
{"formula": "Ba2CdZnO2Te2", "space_group": "P3m1", "property": "effective masses", "method": {"name": "r²SCAN+rVV10 without spin–orbit coupling or phonons, as the bare bands' conductivity masses, averaged over each edge's carriers at 300 K", "program": "The DFT code and BoltzTraP2 26.3.1", "known_error": "In our tests against HSE06 with spin–orbit coupling, r²SCAN's mean masses were 8% off for the electrons of 12 semiconductors and 13% off for the holes of nine, which were mostly too light."}, "notes": ["A carrier's mass is the harmonic mean over directions.", "The distance to the next band is the least at one k-point, among the states within 0.1 eV of the edge.", "Spin–orbit coupling on its heavy atoms can change the masses markedly.", "The remaining notes are on the crystal's structure and ground state.", "The gap of an oxide of Zn, Cd, In or tetravalent Sn in r²SCAN+rVV10 is often half the real one.", "With spin–orbit coupling a gap in r²SCAN+rVV10 is usually too narrow, so it needn't be nearer the real one than the gap without."], "structure": {"cell": {"a": 4.364, "c": 12.924}, "sites": [["Ba", "1a", 0, 0, 0], ["Ba", "1b", "1/3", "2/3", 0.4855], ["Cd", "1c", "2/3", "1/3", 0.6978], ["Zn", "1c", "2/3", "1/3", 0.1976], ["O", "1c", "2/3", "1/3", 0.0516], ["O", "1c", "2/3", "1/3", 0.5338], ["Te", "1a", 0, 0, 0.2763], ["Te", "1b", "1/3", "2/3", 0.792]], "relaxed_in": "r²SCAN+rVV10", "starting_structure": "a calculated one from the Open Quantum Materials Database"}, "values": {"electron_mass_mₑ": 0.22, "electron_masses_by_direction_mₑ": {"in the ab plane": 0.18, "along c": 0.41}, "electron_density_of_states_mass_mₑ": 0.23, "effective_density_of_conduction_states_at_300_K_per_cm3": 2.7e+18, "conduction_bottom_at": "Γ", "distance_to_the_next_conduction_band_eV": 0.32, "hole_mass_mₑ": 0.79, "hole_masses_by_direction_mₑ": {"in the ab plane": 0.53, "along c": 22}, "hole_density_of_states_mass_mₑ": 1.8, "effective_density_of_valence_states_at_300_K_per_cm3": 6.2e+19, "valence_top_at": "Γ", "distance_to_the_next_valence_band_eV": 0.0}, "ground_state": {"method": "r²SCAN+rVV10", "program": "dft", "energy_above_hull_meV_per_atom": 21, "magnetic_order": "none"}, "notes_on_the_results": {"notes": ["Two bands meet at the valence top, to within 5 meV."]}, "run_times": {"this_property": ["r²SCAN+rVV10 single point with band energies, 3 runs (8 atoms, 54 k-points): from 23 s (bands at 50 k-points) to 26 s (bands at 69 k-points) on 4 vCPUs (Intel Xeon), summing to 73 s.", "r²SCAN+rVV10 single point with band energies, 3 runs (8 atoms, 54 k-points): from 11 s (bands at 320 k-points) to 18 s (bands at 88 k-points) on 16 vCPUs, summing to 46 s.", "BoltzTraP2, band interpolation and Boltzmann transport (8 atoms, 6 bands, 242 irreducible k-points): 27 s on 4 vCPUs (Intel Xeon).", "Together these used 19 vCPU-minutes."]}}